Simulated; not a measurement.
{"formula": "Rb2KNaH4", "space_group": "Cmcm", "property": "band gap", "method": {"name": "HSE06, without phonons or spin–orbit coupling, but for the values that name the coupling", "program": "dft", "known_error": "In our tests on 150 semiconductors to which it gave 1 to 4 eV, HSE06 missed the measured gap by 0.3 eV on average, and was up to about 1 eV too narrow in ionic ones."}, "notes": ["HSE06's band edges were sought on its k-mesh, at points where the ground state's bands lie at or near their edges, and where its own levels pointed to a narrower gap. So a place that symmetry doesn't fix is usually taken from those bands, and is only rough.", "Coordinates of k are in the reciprocal axes of the conventional cell."], "structure": {"cell": {"a": 4.025, "b": 13.487, "c": 14.324}, "sites": [["Rb", "8f", 0, 0.3667, 0.0404], ["K", "4c", 0, 0.1206, 0.25], ["Na", "4c", 0, 0.8474, 0.25], ["H", "4a", 0, 0, 0], ["H", "4c", 0, 0.4376, 0.25], ["H", "8f", 0, 0.2656, 0.6368]], "relaxed_in": "r²SCAN", "starting_structure": "a calculated one from the Alexandria database"}, "values": {"band_gap_eV": 3.8, "gap_type": "indirect", "valence_top_at": "Γ", "conduction_bottom_at": "near k = (0.45, 1, 0)", "least_direct_gap_eV": 3.86, "least_direct_gap_at": "near k = (0.45, 1, 0)", "band_gap_with_spin_orbit_eV": 3.8}, "ground_state": {"method": "r²SCAN", "program": "dft", "energy_above_hull_meV_per_atom": 65, "band_gap_eV": 3.25, "magnetic_order": "none"}, "notes_on_the_results": {"notes": ["Spin–orbit coupling doesn't change the gap in r²SCAN on this structure, and so is taken not to change HSE06's."]}, "run_times": {"this_property": ["HSE06 single point with band energies (16 atoms, 12 k-points, bands at 4 k-points): 6 s on 16 vCPUs (AMD EPYC).", "r²SCAN+SOC single point with band energies (16 atoms, 24 k-points, with a search for the band edges over many further k-points): 14 s on 16 vCPUs (Intel Xeon).", "Together these used 5.3 vCPU-minutes.", "Of these, the runs added for a study of the band edges with spin–orbit coupling (methods run: r²SCAN+SOC) used 3.7 vCPU-minutes.", "A calculation may also rest on runs that weren't added for it."]}}